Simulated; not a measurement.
{"formula": "AgIn3As2Te2", "space_group": "P-4m2", "property": "optical response and colour of a metal", "method": {"name": "r²SCAN+rVV10", "program": "dft", "known_error": "In our tests on 21 metals, its reflectance near 633 nm missed the measured one by 4 percentage points in the median, but by 19 to 28 in copper, TiN and AuAl₂, and in an earlier test by 38 in VN."}, "notes": ["The spectrum is that of independent particles, without local fields or spin–orbit coupling. The free electrons' damping isn't calculated, but taken as 0.1 eV. The transitions between bands are smeared by 0.1 eV, and their lifetimes, which would smooth peaks and dips, are left out.", "A reflectance is a flat surface's at normal incidence, and the colour is that of its mirror reflection in daylight. They and ε are means over polarisations. The film is free-standing and has that mean ε, and the sunlight is AM1.5G. The sphere is far smaller than the wavelength, and a value for a range is a mean over photon energy.", "The remaining notes are on the crystal's structure and ground state.", "r²SCAN+rVV10 puts Cu's and Ag's filled d levels too high, so such a compound's gap is typically 0.6 to 1.1 eV too narrow, and can close."], "caution": "Some of these results are doubtful; see the notes after them.", "structure": {"cell": {"a": 4.389, "c": 12.742}, "sites": [["Ag", "1a", 0, 0, 0], ["In", "1d", 0, 0, 0.5], ["In", "2f", 0.5, 0.5, 0.2669], ["As", "2g", 0, 0.5, 0.3833], ["Te", "2g", 0, 0.5, 0.8693]], "relaxed_in": "r²SCAN+rVV10", "starting_structure": "a calculated one, made by putting other elements into a structure from the Materials Project or the Crystallography Open Database and relaxing it with the learned potential PET-OMat"}, "values": {"unscreened_plasma_energy_of_free_electrons_eV": null, "polarisation_of_plasmon_and_onset": "none, as they are those of the mean ε", "lowest_plasmon_eV": null, "interband_onset_eV": null, "reflectance_percent": {"450 nm": 34, "550 nm": 37, "633 nm": 35, "650 nm": 35}, "permittivity_at_633_nm": {"ε1": 14, "ε2": 5.3}, "interband_ε2": {"0.5 eV": 2.1, "0.75 eV": 2.3, "1 eV": 2.5, "1.25 eV": 3.3, "1.5 eV": 3.4, "2 eV": 6.1, "3 eV": 7.8, "5 eV": 11}, "colour_CIELAB": {"L*": 67, "a*": -2, "b*": 3, "C*": 3}, "sunlight_absorbed_by_an_opaque_piece_percent": 67, "daylight_through_a_10_nm_film_percent": 41, "width_of_hyperbolic_range_eV": 0.0, "absorption_of_a_small_sphere_in_water_um2_per_um3": {"400 to 700 nm": 8.2, "700 to 1350 nm": 1.9}, "mean_interband_ε2_from_800_to_2500_nm": 2.8}, "ground_state": {"method": "r²SCAN+rVV10", "program": "dft", "energy_above_hull_meV_per_atom": 10, "magnetic_order": "none"}, "notes_on_the_results": {"notes": ["In this method it is a semimetal, whose few free carriers depend on how the Fermi level is smeared. Their plasma energy comes out under 0.1 eV, which is too rough to count as a value, and the plasmon gets none either.", "Up to 8 eV, the mean ε₂ of the transitions between bands has local peaks of 9.1 at 2.4 eV and 15 at 4.2 eV. It is already over 1 at 0.3 eV, the lowest energy that is looked at, so no onset is given.", "The absorption of a small sphere of it in water has no strong, clear peak between 0.5 and 5 eV, but rises to 46 μm² per μm³ by 5 eV. The sphere's plasmon needs ε₁ near −3.5 and a small ε₂.", "From 4.84 eV to 5.30 eV, ε₁ is negative for one polarisation and positive for another. But to count as hyperbolic it has to be larger in size than ε₂ in both, and no such range is 0.05 eV wide. Within that stretch it comes nearest at 5.12 eV, where ε is 0.67 + 9.9i across c and −1.8 + 11i along c."]}, "run_times": {"this_property": ["r²SCAN+rVV10 single point with independent-particle optics (8 atoms, 256 k-points, 67 empty bands): 19 min on 4 vCPUs (AMD EPYC)."]}}